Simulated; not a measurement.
{"formula": "Au2InAl", "space_group": "R-3m", "property": "relaxed structure and formation energy", "method": {"name": "r²SCAN", "program": "dft", "known_error": "On alloys and other crystals with few anions or none in our tests, it missed measured formation enthalpies by 0.05 eV per atom and volumes by 1.5% on average. Its competing phases and elements may have used any of our builds. Put on one zero, their energies agreed within 0.13 meV per atom in nine of ten, but about one magnetic run in fifty ended in another state."}, "notes": ["A learned potential took the relaxation's first steps, and DFT finished it. No distortion of lower symmetry was looked for, except any that an order of spins or orbitals brings, so the crystal may be unstable against one.", "The values with spin–orbit coupling rest on a further run, with no atom moved. All the others leave it out.", "The hull is built from a list of measured and predicted phases of these elements, in the same method. Most of those were relaxed by a learned potential and then loosely by DFT, which in a few left the potential's cell as it was.", "In our tests the cohesive energies of 22 transition metals missed by 0.4 eV per atom on average, and a compound carries its elements' errors in proportion.", "The states at the Fermi level are averaged over about 0.1 eV.", "The formation energy is relative to fcc Au, tetragonal In and fcc Al."], "caution": "Some of these results are doubtful; see the notes after them.", "structure": {"cell": {"a": 3.331, "c": 24.086}, "sites": [["Au", "6c", 0, 0, 0.2409], ["In", "3a", 0, 0, 0], ["Al", "3b", 0, 0, 0.5]], "relaxed_in": "r²SCAN", "before_relaxation": {"source": "a calculated one from the Alexandria database", "space_group": "R-3m", "cell": {"a": 3.341, "c": 24.508}, "sites": [["Au", "6c", 0, 0, 0.2406], ["In", "3a", 0, 0, 0], ["Al", "3b", 0, 0, 0.5]]}}, "values": {"formation_energy_eV_per_atom": -0.234, "energy_above_hull_meV_per_atom": 111, "cohesive_energy_eV_per_atom": 3.44, "band_gap_eV": 0.0, "states_at_fermi_level_per_eV_per_atom": 0.33, "unenhanced_sommerfeld_coefficient_mJ_per_K2_per_mol_of_atoms": 0.79, "density_g_per_cm3": 11.53, "volume_Å3_per_atom": 19.28, "magnetic_order": "none", "formation_energy_with_spin_orbit_eV_per_atom": -0.236, "band_gap_with_spin_orbit_eV": 0.0, "states_at_fermi_level_with_spin_orbit_per_eV_per_atom": 0.35, "dimensions_of_bonding": 3, "is_polar": false, "nearest_neighbours_Å": {"Au–Al": 2.63, "Au–In": 2.94}, "neighbours": {"Au": "3 Al at 2.63 Å, 3 In at 2.94 Å and 6 Au at 3.33 Å [distorted cuboctahedron]", "In": "6 Au at 2.94 Å and 6 In at 3.33 Å [cuboctahedron]", "Al": "6 Au at 2.63 Å [octahedron, angles 79 to 101°]"}, "shortest_distances_of_other_pairs_Å": {"Al–Al": 3.33}, "lowest_mixture_of_other_formulas": [{"formula": "Au7Al4", "space_group": "P2_1/m", "share_of_atoms": 0.55, "formation_energy_eV_per_atom": -0.349, "structure_is_from": "our own calculations"}, {"formula": "AuIn2", "space_group": "Fm-3m", "share_of_atoms": 0.375, "formation_energy_eV_per_atom": -0.312, "structure_is_from": "the Materials Project"}, {"formula": "AuAl2", "space_group": "Fm-3m", "share_of_atoms": 0.075, "formation_energy_eV_per_atom": -0.483, "structure_is_from": "the Materials Project"}], "energy_above_that_mixture_meV_per_atom": 111}, "notes_on_the_results": {"notes": ["Another structure of this formula, one from Alexandria in space group P2_1/m, lies 74 meV per atom below the crystal. That structure has a formation energy of −0.308 eV per atom and 19.2 Å³ per atom, and is listed with 8 atoms in its primitive cell. On its own mesh of k-points, that structure's gap is zero in r²SCAN.", "No lower state came from starting with parallel or opposed spins."]}, "run_times": {"relaxation_and_ground_state": ["The learned potential PET-MAD, first guess at the structure, which DFT may not use (4 atoms): 12 s on 4 vCPUs (AMD EPYC).", "r²SCAN single point, 6 runs: from 5 s (4 atoms, 512 k-points, light settings) to 14 s (8 atoms, 256 k-points, spin-polarised, light settings) on 4 vCPUs (Intel Xeon), summing to 54 s.", "r²SCAN single point, 2 runs (8 atoms, 256 k-points, spin-polarised, light settings): 7 to 9 s each on 16 vCPUs (Intel Xeon).", "r²SCAN relaxation (4 atoms, 578 k-points, 6 steps): 13 s on 4 vCPUs (Intel Xeon).", "r²SCAN relaxation (4 atoms, 3,200 k-points, 9 steps): 33 s on 16 vCPUs (Intel Xeon).", "r²SCAN single point with band energies (4 atoms, 722 k-points, bands at 319 k-points): 16 s on 4 vCPUs (Intel Xeon).", "r²SCAN single point with density of states (4 atoms, 2,646 k-points): 22 s on 4 vCPUs (Intel Xeon).", "r²SCAN+SOC single point with density of states (4 atoms, 2,646 k-points): 25 s on 16 vCPUs (Intel Xeon).", "Together these used 28 vCPU-minutes."]}}